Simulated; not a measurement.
{"formula": "CrSbSe3", "space_group": "Pnma", "property": "refractive index and optical absorption", "method": {"name": "r²SCAN+rVV10 by independent particles, moved to HSE06's gap, without excitons, local fields, phonons or spin–orbit coupling", "program": "dft", "known_error": "We have no test on magnets, and in our tests on 54 other crystals with direct gaps over 1.2 eV, it missed the refractive index measured below the gap by 3% on average."}, "notes": ["In a magnet one shift for all transitions is crude, and those within an ion's own shell, which colour many such crystals, are missing. Local fields would lower the index and the absorption most for light polarised perpendicular to its chains. If p, d or f levels of Sb form a band edge, spin–orbit coupling mixes them, which can brighten a weak or forbidden transition, though not one that parity forbids, and can shrink the spread between polarisations.", "Spin–orbit coupling, which is left out, narrows the band gap by an estimated 0.05 eV, and may move the onsets by as much.", "HSE06 can open a false gap in a magnetic chalcogenide, pnictide or intermetallic compound of V, Cr, Fe, Co or Ni that is really a metal, or make a real gap far too wide: in one of our tests three times the measured one.", "The onsets share the error of HSE06's gap. In our tests on 44 magnetic insulators of 3d metals, HSE06 missed the measured gap, mostly an edge of absorption, by 0.7 eV on average, and was usually too wide.", "Coordinates of k are in the reciprocal axes of the conventional cell.", "The remaining notes are on the crystal's structure and ground state.", "Without a U, the gap in r²SCAN+rVV10 of a compound with moments on an open d shell can be several times too narrow.", "r²SCAN+rVV10 can choose the wrong magnetic order, or give one to a crystal that really has none."], "values": {"refractive_index_at_long_wavelengths": 3.55, "electronic_permittivity": 12.6, "refractive_index_at_589_nm": 4.57, "refractive_index_at_589_nm_by_polarisation": {"along a": 4.52, "along b": 4.71, "along c": 4.48}, "birefringence_at_long_wavelengths": 0.173, "birefringence_at_589_nm": 0.232, "abbe_number": null, "onset_of_direct_absorption_at_1_per_μm_eV": 1.64, "onset_above_band_gap_eV": 0.4, "onset_of_direct_absorption_at_10_per_μm_eV": 1.89, "direct_absorption_at_589_nm_per_μm": 29, "efficiency_of_an_ideal_solar_cell_0.5_μm_thick_by_direct_absorption_percent": 21.4}, "structure": {"cell": {"a": 9.248, "b": 3.802, "c": 13.365}, "sites": [["Cr", "4c", 0.1568, 0.25, 0.0442], ["Sb", "4c", 0.0295, 0.25, 0.6583], ["Se", "4c", 0.1729, 0.25, 0.4837], ["Se", "4c", 0.286, 0.25, 0.2128], ["Se", "4c", 0.4991, 0.25, 0.6076]], "relaxed_in": "r²SCAN+rVV10", "starting_structure": "a calculated one from the Materials Project"}, "ground_state": {"method": "r²SCAN+rVV10", "program": "dft", "energy_above_hull_meV_per_atom": 0, "magnetic_order": "ferromagnetic"}, "notes_on_the_results": {"notes": ["Every transition is moved up by 0.39 eV, which makes the least direct gap 1.52 eV, as in HSE06. The band gap in HSE06 is 1.24 eV, and without phonons nothing is absorbed between the two.", "The transition across r²SCAN+rVV10's least direct gap, at a point near k = (0, 0, 0.29), is weak: its Kane energy 2|p|²/m is 0.55 eV, as a mean over polarisations (0.00 along a, 0.00 along b and 1.7 along c). The first transition at that point whose mean Kane energy is 1 eV or more lies 0.28 eV higher.", "Some polarisation reaches 1 per μm at 1.59 eV, and at 1.75 eV all of them do, a spread of 0.17 eV. By axis, it is first reached at 1.63 eV along a, 1.75 eV along b and 1.59 eV along c.", "Up to 9 eV, the mean ε₂, smoothed, has a peak of 16 at 3.6 eV.", "Light of 589 nm lies above the direct gap, so the index there is the real part of a complex one, which we haven't tested and which can change fast with the wavelength. The mean index doesn't rise from 656 nm to 486, where it is 4.70 and 3.97, so it has no Abbe number.", "Sunlight (AM1.5G) offers 38.1 mA/cm² above the band gap of 1.24 eV, of which a film 500 nm thick on a mirror, with no reflection at its front, absorbs 24.9 by direct transitions. With only the radiative loss of a perfect absorber with that gap, a film's efficiency would be 21.4%."]}, "run_times": {"this_property": ["HSE06 single point with band energies (20 atoms, 24 k-points, bands at 5 k-points, spin-polarised): 2.8 min on 32 vCPUs (Intel Xeon).", "PBEsol+U single point (20 atoms, 6 k-points, spin-polarised): 15 s on 4 vCPUs (AMD EPYC).", "HSE06 single point (20 atoms, 24 k-points, spin-polarised): 4.5 min on 32 vCPUs (AMD EPYC).", "r²SCAN+rVV10 single point with independent-particle optics, 2 runs (20 atoms, 80 k-points, spin-polarised): 71 s (1 k-point for the optics, 50 empty bands) and 36 min (107 empty bands) on 16 vCPUs (AMD EPYC).", "Together these used 14 vCPU-hours."]}}